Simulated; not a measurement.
{"formula": "C16H15ClN2OS", "space_group": "P-1", "property": "relaxed structure and formation energy", "method": {"name": "r²SCAN+rVV10", "program": "dft", "known_error": "On molecular and organic crystals with hydrogen in our tests, none with a Hubbard U, it put 14 formation energies 0.1 eV per atom below their measured enthalpies, and made volumes 5% too small, on average. Its competing phases and elements may have used any of our builds. Put on one zero, their energies agreed within 0.13 meV per atom in nine of ten, but about one magnetic run in fifty ended in another state."}, "notes": ["The hull is built from a list of measured and predicted phases of these elements, in the same method. Most of those were relaxed by a learned potential and then loosely by DFT, which in a few left the potential's cell as it was.", "The formation energy leaves out zero-point energy, which matters with so much hydrogen, and in our tests those of compounds rich in N–H bonds lay 0.06 to 0.19 eV per atom below their measured enthalpies.", "The cohesive energy is relative to free atoms, and not to free molecules.", "An organic compound can lie far above the hull and still keep, since its bonds change only over high barriers.", "The groups are judged by their atoms' distances, and leave out bonds to metals.", "A label such as C1 counts that element's sites, in the structure's order.", "The formation energy is relative to graphite, H₂ molecules, O₂ molecules, N₂ molecules, orthorhombic S₈ and Cl₂ molecules.", "Our list of phases has no other structure of this formula, so none was compared.", "In a crystal of molecules, the gap in r²SCAN+rVV10 was typically 35 to 45% narrower than by G₀W₀ in our tests."], "structure": {"cell": {"a": 8.015, "b": 8.974, "c": 10.453, "alpha": 93.72, "beta": 93.21, "gamma": 100.23}, "sites": [["C", "2i", 0.0118, 0.3002, 0.0123], ["C", "2i", 0.0499, 0.0658, 0.8309], ["C", "2i", 0.0719, 0.9414, 0.7347], ["C", "2i", 0.1104, 0.9156, 0.1315], ["C", "2i", 0.1191, 0.4052, 0.6635], ["C", "2i", 0.1245, 0.3765, 0.5316], ["C", "2i", 0.1305, 0.8001, 0.0414], ["C", "2i", 0.172, 0.2849, 0.9751], ["C", "2i", 0.1929, 0.1695, 0.8849], ["C", "2i", 0.2272, 0.528, 0.7282], ["C", "2i", 0.2397, 0.4726, 0.4661], ["C", "2i", 0.3299, 0.0205, 0.3006], ["C", "2i", 0.3408, 0.6249, 0.6611], ["C", "2i", 0.3489, 0.5959, 0.5289], ["C", "2i", 0.3668, 0.1569, 0.8444], ["C", "2i", 0.4568, 0.7523, 0.7352], ["H", "2i", -0.0014, 0.3904, 0.0828], ["H", "2i", 0.0425, 0.145, 0.281], ["H", "2i", 0.0281, 0.331, 0.7142], ["H", "2i", 0.0393, 0.2813, 0.4807], ["H", "2i", 0.1033, 0.9863, 0.6423], ["H", "2i", 0.1758, 0.8862, 0.7673], ["H", "2i", 0.2263, 0.5501, 0.8311], ["H", "2i", 0.2569, 0.79, 0.0141], ["H", "2i", 0.2837, 0.3637, 0.0162], ["H", "2i", 0.3216, 0.0953, 0.1243], ["H", "2i", 0.3704, 0.151, 0.7397], ["H", "2i", 0.4058, 0.0533, 0.876], ["H", "2i", 0.4397, 0.665, 0.4745], ["H", "2i", 0.461, 0.2535, 0.8851], ["H", "2i", 0.4764, 0.8751, 0.5741], ["O", "2i", 0.4857, 0.7545, 0.8522], ["N", "2i", 0.2596, 0.0189, 0.1818], ["N", "2i", 0.4691, 0.1334, 0.3365], ["S", "2i", 0.2586, 0.8986, 0.4084], ["Cl", "2i", 0.248, 0.4396, 0.3014]], "relaxed_in": "r²SCAN+rVV10", "before_relaxation": {"source": "a measured one from the Crystallography Open Database", "space_group": "P-1", "cell": {"a": 8.132, "b": 9.391, "c": 10.531, "alpha": 93.3, "beta": 92.62, "gamma": 102.58}, "sites": [["C", "2i", 0.0146, 0.2925, 0.0063], ["C", "2i", 0.0503, 0.0685, 0.8265], ["C", "2i", 0.0701, 0.9487, 0.7301], ["C", "2i", 0.1079, 0.9172, 0.1358], ["C", "2i", 0.1147, 0.4099, 0.6614], ["C", "2i", 0.1236, 0.3814, 0.5313], ["C", "2i", 0.1282, 0.8073, 0.047], ["C", "2i", 0.1732, 0.2806, 0.9698], ["C", "2i", 0.1941, 0.1713, 0.8804], ["C", "2i", 0.2221, 0.5315, 0.7252], ["C", "2i", 0.2411, 0.4757, 0.4656], ["C", "2i", 0.3311, 0.0197, 0.3016], ["C", "2i", 0.3385, 0.6265, 0.6581], ["C", "2i", 0.3497, 0.5982, 0.5269], ["C", "2i", 0.3687, 0.1643, 0.8412], ["C", "2i", 0.4559, 0.7518, 0.7321], ["H", "2i", 0.0034, 0.3679, 0.0671], ["H", "2i", 0.035, 0.1264, 0.2801], ["H", "2i", 0.035, 0.3462, 0.7071], ["H", "2i", 0.0505, 0.2985, 0.4877], ["H", "2i", 0.0956, 0.9901, 0.648], ["H", "2i", 0.1625, 0.9049, 0.7598], ["H", "2i", 0.2163, 0.5499, 0.8143], ["H", "2i", 0.2376, 0.8004, 0.0232], ["H", "2i", 0.2701, 0.3486, 0.0066], ["H", "2i", 0.308, 0.088, 0.1388], ["H", "2i", 0.372, 0.1671, 0.7484], ["H", "2i", 0.3961, 0.0732, 0.8672], ["H", "2i", 0.4297, 0.6612, 0.4809], ["H", "2i", 0.4513, 0.2479, 0.8823], ["H", "2i", 0.486, 0.8701, 0.5889], ["O", "2i", 0.4856, 0.7516, 0.8478], ["N", "2i", 0.2584, 0.0219, 0.1854], ["N", "2i", 0.47, 0.1335, 0.3383], ["S", "2i", 0.2649, 0.8928, 0.4045], ["Cl", "2i", 0.2538, 0.4412, 0.3021]]}}, "values": {"formation_energy_eV_per_atom": -0.111, "energy_above_hull_meV_per_atom": 199, "cohesive_energy_eV_per_atom": 4.98, "band_gap_eV": 2.6, "gap_is_direct": true, "least_direct_gap_eV": 2.6, "density_g_per_cm3": 1.44, "volume_Å3_per_atom": 10.23, "magnetic_order": "none", "covalent_groups_of_non_metals_per_formula_unit": {"C16H15ClN2OS": 1}, "dimensions_of_bonding": 0, "is_polar": false, "nearest_neighbours_Å": {"H–N": 1.02, "C–H": 1.08, "C–O": 1.23, "C–N": 1.33, "C–C": 1.38, "C–S": 1.67, "C–Cl": 1.73}, "neighbours": {"C1, C5, C6, C7, C8, C10 and C14": "1 H at 1.08 to 1.09 Å and 2 C at 1.38 to 1.40 Å (C–C–C 119 to 121°)", "C2, C9 and C13": "3 C at 1.39 to 1.50 Å", "C3 and C15": "3 H at 1.09 to 1.10 Å and 1 C at 1.49 to 1.50 Å", "C4": "2 C at 1.39 and 1.40 Å and 1 N at 1.43 Å", "C11": "2 C at 1.38 and 1.39 Å (122° apart) and 1 Cl at 1.73 Å", "C12": "2 N at 1.33 and 1.38 Å (117° apart) and 1 S at 1.67 Å", "C16": "1 O at 1.23 Å, 1 N at 1.38 Å and 1 C at 1.48 Å", "H1, H2, H3, H4, H5, H6, H7, H8, H9, H11, H12, H13 and H14": "1 C at 1.08 to 1.10 Å", "H10": "1 N at 1.02 Å, facing 1 O at 1.85 Å (N–H···O 134°)", "H15": "1 N at 1.02 Å, facing 1 S at 2.43 Å (N–H···S 159°)", "O": "1 C at 1.23 Å", "N1 and N2": "1 H at 1.02 Å and 2 C at 1.33 to 1.43 Å (C–N–C 124 to 128°)", "S": "1 C at 1.67 Å", "Cl": "1 C at 1.73 Å"}, "lowest_mixture_of_other_formulas": [{"formula": "C", "share_of_atoms": 0.41}, {"formula": "CH4", "space_group": "I-43m", "share_of_atoms": 0.174, "formation_energy_eV_per_atom": -0.258, "structure_is_from": "the Materials Project"}, {"formula": "NH4Cl", "space_group": "P-43m", "share_of_atoms": 0.167, "formation_energy_eV_per_atom": -0.706, "structure_is_from": "the Materials Project"}, {"formula": "(NH4)2S", "space_group": "Fm-3m", "share_of_atoms": 0.115, "formation_energy_eV_per_atom": -0.377, "structure_is_from": "OQMD"}, {"formula": "H2O", "space_group": "R-3", "share_of_atoms": 0.083, "formation_energy_eV_per_atom": -1.067, "structure_is_from": "the Materials Project"}, {"formula": "(NH4)2S5", "space_group": "P2_1/c", "share_of_atoms": 0.052, "formation_energy_eV_per_atom": -0.3, "structure_is_from": "the Materials Project"}], "energy_above_that_mixture_meV_per_atom": 199}, "measured": ["Measured at 173 K: a = 8.132 Å, b = 9.391 Å, c = 10.531 Å, α = 93.30°, β = 92.62° and γ = 102.58° (Acta Crystallographica E, 2009; COD 2220731). The relaxed volume is 5.8% smaller. In the measured cell, the relaxed fractional coordinates put every atom but H within 0.10 Å of its measured place, and every H within 0.28 Å. A measured place of H is often rough, above all where it was found with X-rays, which hardly see H and put it too near the atom that it is bonded to."], "notes_on_the_results": {"notes": ["DFT reaches this structure both by itself and after a learned potential has taken the relaxation's first steps. No distortion of lower symmetry was looked for, except any that an order of spins or orbitals brings, so the crystal may be unstable against one.", "Its volume ends 6% smaller than in the measured structure from which it began. The calculation leaves out thermal and zero-point expansion.", "The strongest bonds, judged by their lengths, form separate C₁₆H₁₅ON₂SCl groups, and the shortest contact between those is H–H at 2.19 Å. Between atoms other than H it is C–Cl at 3.19 Å.", "No moments survive from a start with parallel spins.", "The band gap is direct, at the zone-boundary point k = (−0.5, 0.5, 0.5). The conduction bands are as low at the zone-boundary point k = (0.5, −0.5, 0), to within 0.01 eV. Here k is in the reciprocal axes of the conventional cell."]}, "run_times": {"relaxation_and_ground_state": ["The learned potential PET-MAD, first guess at the structure, which DFT may not use (72 atoms): 51 s on 4 vCPUs (AMD EPYC).", "r²SCAN+rVV10 single point, 2 runs (72 atoms, 12 k-points, spin-polarised): 10 to 13 s each on 16 vCPUs (AMD EPYC).", "r²SCAN+rVV10 relaxation, 5 runs (72 atoms): from 7 s (12 k-points, 2 steps) to 67 s (12 k-points, 11 steps) on 16 vCPUs, summing to 2.8 min.", "r²SCAN+rVV10 single point with band energies, 3 runs (72 atoms, 18 k-points): from 22 s (bands at 66 k-points) to 28 s (bands at 52 k-points) on 16 vCPUs, summing to 76 s.", "Together these used 75 vCPU-minutes."]}}